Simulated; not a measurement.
{"formula": "YFeC", "space_group": "P4_2/mmc", "property": "magnetic moments under pressure", "method": {"name": "r²SCAN, from cells of slightly less and more volume with the shape and atoms relaxed, at 0 K", "program": "dft", "known_error": "In our tests of r²SCAN on three strongly magnetic metals, the net moment's fall with pressure was within 12% of the measured one in two of them, but three times too small in YFe₂, and in 29 crystals whose d ln m/d ln V was 1 or more, another meta-GGA found no magnetic order in half, and typically differed by a factor of two in the rest."}, "notes": ["The remaining notes are on the crystal's structure and ground state.", "r²SCAN puts the magnetic metals Cr, Fe and Co too low in energy beside many of their compounds, so one that has been made can seem unstable, most of all where that element is among its competing phases.", "r²SCAN can give a metal moments that are too large, or that the real one lacks, and can choose the wrong order."], "structure": {"cell": {"a": 3.714, "c": 6.945}, "sites": [["Y", "2e", 0, 0, 0.25], ["Fe", "2b", 0.5, 0.5, 0], ["C", "2c", 0, 0.5, 0]], "relaxed_in": "r²SCAN", "starting_structure": "a guess, made by putting other elements into another crystal's structure, and relaxing or resizing it with learned potentials"}, "values": {"log_moment_slope_with_log_volume": 0.95, "hydrostatic_bulk_modulus_GPa": 116}, "ground_state": {"method": "r²SCAN", "program": "dft", "energy_above_hull_meV_per_atom": 29, "magnetic_order": "antiferromagnetic"}, "notes_on_the_results": {"notes": ["With 2% less and more volume (steps of 0.02 in ln V), and the shape and atoms relaxed, in the same magnetic order, the pressure changes by +2.41 and −2.24 GPa, which is a bulk modulus of 116 GPa. Each 1% of volume changes a by 0.28% and c by 0.45%.", "The integral of the spin density's size, which is 0.88 μB per atom, changes by −1.94% when squeezed and by +1.85% when stretched, so d ln m/d ln V is 0.95."]}, "run_times": {"this_property": ["r²SCAN relaxation in a fixed cell, 5 runs (12 atoms, 490 k-points, spin-polarised, 1 step): 9 to 29 s each on 16 vCPUs, summing to 88 s."]}}